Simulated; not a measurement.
{"formula": "CoMnCr2O6", "space_group": "R3", "property": "band gap and magnetic moments under pressure", "method": {"name": "r²SCAN+U (U = 2.3 eV on Co, 1.7 eV on Mn and 1 eV on Cr), from cells of slightly less and more volume with the shape and atoms relaxed, at 0 K", "program": "dft", "known_error": "In our tests of r²SCAN on nine mostly stiff crystals without moments, the gap's dE/d ln V was on average 1.0 eV from the measured one and its dE/dP 7 meV per GPa, though a soft crystal's error per GPa can be many times that, and those tests say nothing of a magnet's slopes."}, "notes": ["The remaining notes are on the crystal's structure and ground state.", "In our tests on oxides, the gap in r²SCAN with a U missed measured ones by 0.5 eV on average, and was about as often too wide as too narrow.", "r²SCAN+U can choose the wrong magnetic order, or give one to a crystal that really has none."], "structure": {"cell": {"a": 4.991, "c": 13.526}, "sites": [["Co", "3a", 0, 0, 0], ["Mn", "3a", 0, 0, 0.486], ["Cr", "3a", 0, 0, 0.2886], ["Cr", "3a", 0, 0, 0.7948], ["O", "9b", 0.0157, 0.3003, 0.3919], ["O", "9b", 0.021, 0.6742, 0.5528]], "relaxed_in": "r²SCAN+U (U = 2.3 eV on Co, 1.7 eV on Mn and 1 eV on Cr)", "starting_structure": "a calculated one from the Alexandria database"}, "values": {"gap_slope_with_pressure_meV_per_GPa": 7.4, "gap_slope_with_log_volume_eV": -1.61, "least_direct_gap_slope_with_log_volume_eV": -1.65, "log_moment_slope_with_log_volume": 0.35, "hydrostatic_bulk_modulus_GPa": 219}, "ground_state": {"method": "r²SCAN+U", "program": "dft", "energy_above_hull_meV_per_atom": 27, "band_gap_eV": 1.57, "magnetic_order": "ferrimagnetic"}, "notes_on_the_results": {"notes": ["With 2% less and more volume (steps of 0.02 in ln V), and the shape and atoms relaxed, in the same magnetic order, the pressure changes by +4.57 and −4.18 GPa, which is a bulk modulus of 219 GPa. Each 1% of volume changes a by 0.31% and c by 0.38%.", "The r²SCAN+U gap changes by +32 meV when squeezed and by −32 meV when stretched, so dE/d ln V is −1.61 eV and dE/dP is 7.4 meV per GPa.", "The least direct gap changes by +34 meV when squeezed and by −32 meV when stretched, so its dE/d ln V is −1.65 eV and its dE/dP is 7.6 meV per GPa.", "The integral of the spin density's size, which is 1.22 μB per atom, changes by −0.70% when squeezed and by +0.72% when stretched, so d ln m/d ln V is 0.35. The net moment doesn't change."]}, "run_times": {"this_property": ["r²SCAN+U relaxation in a fixed cell, 5 runs (10 atoms, 432 k-points, spin-polarised): from 19 s (2 steps) to 43 s (5 steps) on 16 vCPUs (Intel Xeon), summing to 2.5 min.", "r²SCAN+U single point with band energies, 3 runs (10 atoms, 432 k-points, spin-polarised): from 13 s (bands at 41 k-points) to 20 s (bands at 42 k-points) on 16 vCPUs (Intel Xeon), summing to 46 s.", "Together these used 52 vCPU-minutes."]}}